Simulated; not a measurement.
{"fragment": "CH3C", "formula": "C2H3", "face": "NiSi(111)", "about": "Part of a network of reactions for the thermal atomic layer deposition of NiSi on itself. The slab was cut from the crystal at rev-vdW-DF2's lattice (a = 5.156, b = 3.364, c = 5.600 Å), and is 8.2 Å thick, with its lowest 57% of atoms held and Ni and Si outermost. In rev-vdW-DF2 it had the lowest surface energy, by only 1 to 3%, of 39 endings of 9 low-index faces that aren't polar, each in its smallest cell, at chemical potentials midway between those of the film's equilibria with its two neighbouring solids. In rev-vdW-DF2's tests of this slab with Cl, CO and an adatom, a finer k-mesh than the energies' moved an energy of adsorption by up to 0.01 eV (0.8%), a wider cell (where the site was the same) by 0.009 eV (0.7%), and more held layers by 0.03 eV (2.3%), where the percentages are of those energies' mean size.", "method": "Plane-wave PAW DFT. rev-vdW-DF2 made the structures and vibrations, from starts that learned potentials proposed, and r²SCAN+rVV10, optB88-vdW and RPBE are single points on those structures. optB88-vdW is close kin to rev-vdW-DF2, so their agreement shows little, and RPBE has no dispersion, so it binds large fragments too weakly. A star marks what is adsorbed. Each fragment is alone in its cell on a clean face, where a film that grows is crowded and rough. Energies are electronic, with no zero-point energy unless they say so. The slab is Ni42Si48, with its lowest 51 atoms held, in a cell of 1.16 nm² by 25 Å, with a dipole correction. Its k-mesh is 2×2 shifted for structures and 3×3 shifted for energies, which are extrapolated from a Gaussian smearing of 0.2 eV. Each energy had a search for lower electronic states. rev-vdW-DF2's also tested for a magnet, and the other methods have spin only where it found one. Free molecules and solids were relaxed in rev-vdW-DF2 too, in cells and meshes of their own, and each method has one cutoff for them and the slab. Atoms count as bonded within 1.22 times the sum of their covalent radii plus 0.1 Å, and hollows of different stacking aren't told apart. Wavenumbers are with the slab held still, so by the reduced mass the stretch of a bond to one of its atoms is too low, by up to about half where that atom is much the lighter.", "search": "The learned potential PET-MAD relaxed 40 starts, which were made by docking it at random sites. It then tried 16 changes to the lowest. Another learned potential relaxed 96 more starts. DFT relaxed 4 of the proposed structures.", "known_errors": ["Against 9 binding energies of H, O and small molecules on Ru, Rh and Ir, derived from measurements, the mean absolute error was 0.33 eV (29% of the mean size) in rev-vdW-DF2, 0.49 (43%) in r²SCAN+rVV10, 0.33 (29%) in optB88-vdW and 0.29 (25%) in RPBE. In rev-vdW-DF2, all of them were too strong. RPBE's error is mostly that of NH₃ and two alkanes, which it binds too weakly or not at all. In rev-vdW-DF2, 7 differences between them of over 0.2 eV (0.61 on average) were 25% off, and 100% had the right sign. So rev-vdW-DF2 missed our pass mark (0.2 eV and 25%, with differences under 50% off and 85% right in sign). Trends between faces are barely tested. No measured case had a halogen, a precursor or a large ligand, or was on Mo or a compound.", "A random 75 early fragments were searched again, about three times as hard and from another seed. In rev-vdW-DF2 that found a state over 0.1 eV lower (3% of a mean formation energy) in 6 of them, by at most 0.8 eV. The larger ones among them had had about 50 to 65 starts on PET-MAD, where later ones have 112."], "formation_energy_eV": {"reaction": "2 CH4(g) → CH3C* + 2.5 H2(g)", "rev-vdW-DF2": 1.54, "r²SCAN+rVV10": 1.65, "optB88-vdW": 1.54, "RPBE": 2.2, "range": "0.66 eV, 38% of their mean size (0.11 eV without RPBE)", "signs": "agree"}, "in_rev-vdW-DF2": {"bonded": "C to 3 Si", "bonds_to_the_slab_Å": {"C1–Si(s)": [1.98, 2.0, 2.0]}, "own_bonds_Å": {"C1–C2": 1.53, "C2–H3": 1.1, "C2–H4": 1.1, "C2–H5": 1.1}, "bader_charge_e": -1.6, "bader_charges_e": {"C1": -1.67, "C2": 0.04, "H3": 0.01, "H4": 0.01, "H5": 0.01}, "work_function_eV": {"clean": 4.92, "with_it": 4.7}, "largest_move_of_a_slab_atom_Å": 0.23, "wavenumbers_cm-1": "142 154 174 332 392 411 1001 1013 1020 1354 1425 1427 2913 2971 2992", "poses_and_their_eV_above_it_on_the_structures_mesh": [["C to 3 Si", 0.0], ["C to 3 Si", 0.15], ["C to 1 Ni and 2 Si", 0.32]], "structure_Å": "C1 0.00 0.00 0.53; C2 -0.11 -0.08 2.05; H3 -1.12 0.17 2.40; H4 0.13 -1.09 2.42; H5 0.59 0.62 2.54; Si(s) -1.04 -1.35 -0.51; Si(s) 0.19 1.80 -0.33; Si(s) 1.75 -0.45 -0.29"}, "run_times": ["a search for a fragment's poses with the learned potential PET-MAD (95 atoms): 187 s on 16 vCPUs (AMD EPYC).", "relaxations with a learned potential, and not DFT (95 atoms): 7 s on one shared H100.", "rev-vdW-DF2 relaxation of a slab, 5 runs (90 to 95 atoms): 40 to 130 s each on 16 vCPUs (AMD EPYC).", "rev-vdW-DF2 single point on a slab, with a search for lower electronic states, 3 runs (90 to 95 atoms): 27 to 470 s each on 16 vCPUs (AMD EPYC).", "r²SCAN+rVV10 single point on a slab, with a search for lower electronic states, 2 runs (90 to 95 atoms): 126 to 193 s each on 16 vCPUs (AMD EPYC).", "optB88-vdW single point on a slab, with a search for lower electronic states, 2 runs (90 to 95 atoms): 44 to 74 s each on 16 vCPUs (AMD EPYC).", "RPBE single point on a slab, with a search for lower electronic states, 2 runs (90 to 95 atoms): 29 to 69 s each on 16 vCPUs (AMD EPYC).", "rev-vdW-DF2 force constants of an adsorbate by finite differences in the DFT code (95 atoms): 605 s on 16 vCPUs (AMD EPYC)."]}